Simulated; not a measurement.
{"material": "amorphous SiO₂/largely crystalline HfO₂ with an oxide layer of 75% Sc and 25% Mo", "family": "dipole layers between amorphous silica and largely crystalline hafnia", "design": {"dopant": "Sc", "codopant": "Mo", "share": 25}, "added_cations_1e14_per_cm2": {"Mo": 1.81, "Sc": 5.44}, "method": "Learned potentials made this structure. NEP89 quenched the two films, and PET-MAD relaxed them, and then, with every mass set to 25 u, melted the middle of the stack at 5000 K, held it at 3200 K for 4.5 ps, cooled it to 1400 K in 9 ps and then to 100 K, and relaxed it. r²SCAN at 500 eV (PAW, Γ point, dipole correction) then relaxed it for up to 12 steps, towards 0.12 eV/Å. Atoms tagged 0 stayed where the potentials put them, and those tagged 2 moved as one body. The undoped stacks' and crystalline oxides' values were calculated beforehand in the DFT code, with the same PAW files. A threshold shift is the vacuum step of a blank, which is the same stack with a layer of HfO₂, less this stack's.", "check_against_measurements": "This method missed its check: for six elements, differences between mean shifts were 0.32 V off, where 0.25 was allowed and predicting no change gives 0.44. That supports a large change's direction, and not its size. The other quantities are unchecked. No measured shift was compared for Mo. Measured with Sc alone, in other stacks: −0.05 V for a whole film of its oxide, with fixed charge taken out (Adachi et al., ECS Transactions 11(4), 157, 2007).", "limits": "There is no silicon channel, gate metal or fixed charge, and the layer was put at the interface by hand. The potentials have no explicit long-range electrostatics. PET-MAD's energies favour large dipoles more than r²SCAN's do, so it probably exaggerates differences between layers. The slab's free faces can set its gap. The melt's height is fixed by an assumed volume for each oxide, which the added thickness mostly repeats.", "note": "This is one small glass. Its step scatters from glass to glass by 0.6 to 1.2 V, depending on the layer, so only the mean of many is a prediction. A state's shares are as the DFT code divides it among the atoms, and another division would give other shares.", "zero_of_the_shifts": "The blank only adds HfO₂ to HfO₂, which should shift nothing, yet its vacuum step lies 0.26 ± 0.05 V from that of the stack with no layer, for an unknown cause. So the zero of these shifts is unsure by about that much, and those from the blank were mostly more negative than the measured ones. This layer's mean shift is negative from the blank and positive from the stack with no layer, so the calculation doesn't show which way it moves a threshold.", "threshold_shift_of_all_cells_V": {"mean": -0.052, "standard_error": 0.078, "cells": 125, "mean_from_the_stack_with_no_layer": 0.204}, "r2SCAN": {"vacuum_step_hafnia_less_silica_eV": -2.657, "slab_gap_eV": 2.63, "highest_filled_state_shares": {"O": 0.95, "Si": 0.02, "Hf": 0.01, "Sc": 0.02, "Mo": 0.0}, "lowest_empty_state_shares": {"O": 0.35, "Si": 0.0, "Hf": 0.04, "Sc": 0.02, "Mo": 0.59}, "threshold_shift_V": 0.997, "largest_force_left_eV_per_angstrom": 0.061, "dopants": {"Mo": {"effective_coordination_number": 4.13, "oxygen_bond_angstrom": 1.806, "share_of_its_oxygens_on_Si": 0.0, "share_of_its_oxygens_on_Hf": 0.67}, "Sc": {"effective_coordination_number": 4.68, "oxygen_bond_angstrom": 2.068, "share_of_its_oxygens_on_Si": 0.24, "share_of_its_oxygens_on_Hf": 0.62}}, "Si_O_Si_bridges": 43, "oxygens_on_one_Si": 10, "O_O_bonds": 0}, "structure_from_the_learned_potentials": {"cell_angstrom": [10.5, 10.5, 29.0], "elements": "O O O O O O Si O O O O Si O Si O O O O O O Si Si O O O Si O O Si Si O O Si O O O Si Si O O O Si O Si O Si O O O O O Si Si Si O O Si Si O Si O Si O Si O O O Si O O O Si O Hf Hf O O Hf O Hf Hf O O Hf O O Hf O O O O O Hf Hf Hf O O O O O O Hf O Hf O O O Hf O Hf O Hf Hf Hf O O Hf O O O O O O Hf O O O O O O O O Hf O O O Hf Hf O O Hf Hf O O Sc O Sc O Mo O O O Sc Sc O O O O O O Sc O Sc O Mo O O", "tags": "01110010100100101010101110010100001011001011010001100111001001001101110112221122112222222111111122212222122211122111112121111222112112212122211111111111111111111111111", "positions_angstrom": [[5.513, 0.102, 5.419], [9.635, 0.672, 9.718], [9.97, 6.516, 12.253], [6.307, 6.74, 10.081], [1.048, 9.253, 6.183], [4.401, 6.578, 8.308], [4.303, 3.61, 9.543], [0.268, 1.223, 5.378], [5.786, 1.244, 12.375], [9.171, 1.807, 7.364], [7.974, 6.078, 5.25], [4.297, 1.96, 12.193], [6.774, 4.021, 6.228], [9.333, 6.546, 7.992], [8.145, 0.238, 11.867], [2.059, 8.61, 8.497], [9.705, 8.84, 10.924], [5.366, 3.629, 8.31], [9.495, 6.606, 9.595], [2.837, 3.448, 8.87], [5.195, 7.594, 9.244], [8.251, 4.642, 6.029], [4.47, 4.938, 10.447], [7.398, 7.594, 13.518], [4.389, 3.112, 13.34], [6.03, 10.327, 8.434], [4.247, 4.987, 6.266], [6.351, 0.183, 9.963], [10.263, 1.562, 8.517], [2.417, 8.389, 10.054], [8.074, 7.434, 7.437], [4.642, 2.486, 6.011], [9.298, 1.867, 5.744], [9.106, 3.44, 5.307], [0.28, 0.457, 12.127], [2.879, 0.58, 5.918], [6.568, 0.042, 11.568], [3.459, 10.144, 16.467], [4.71, 0.629, 7.893], [7.489, 8.835, 5.323], [3.022, 1.02, 12.546], [4.408, 0.924, 6.303], [1.379, 7.278, 10.679], [1.798, 0.615, 11.549], [7.22, 0.104, 7.38], [5.776, 5.582, 11.175], [5.75, 8.758, 8.196], [9.016, 5.047, 7.418], [2.831, 7.26, 6.362], [1.771, 1.736, 10.436], [2.165, 9.718, 10.888], [1.318, 0.357, 6.299], [1.547, 7.996, 7.089], [1.542, 3.251, 9.913], [10.296, 4.807, 14.221], [1.401, 4.244, 11.172], [7.268, 7.373, 6.004], [4.265, 6.544, 6.686], [5.937, 9.156, 12.053], [5.257, 3.793, 6.697], [1.049, 0.831, 7.836], [5.908, 7.86, 13.048], [5.643, 7.14, 6.043], [7.098, 10.354, 5.768], [4.406, 2.406, 10.644], [4.006, 8.13, 10.226], [0.276, 7.023, 7.372], [9.571, 10.429, 11.16], [5.238, 6.528, 12.378], [0.194, 3.056, 9.026], [8.124, 0.929, 5.106], [10.221, 7.309, 10.868], [9.765, 7.317, 19.446], [0.476, 1.936, 23.463], [0.476, 7.191, 23.461], [5.728, 3.089, 23.885], [2.646, 8.734, 16.103], [0.004, 2.019, 19.877], [9.23, 8.34, 23.886], [9.227, 9.776, 22.357], [8.88, 7.107, 17.549], [1.715, 7.288, 19.459], [2.221, 8.338, 23.887], [7.476, 7.192, 23.466], [7.475, 0.686, 21.877], [3.975, 0.686, 21.875], [2.226, 4.525, 22.364], [5.726, 8.34, 23.894], [9.226, 5.898, 23.835], [7.608, 5.859, 18.558], [2.549, 2.043, 19.785], [4.662, 7.476, 18.826], [5.929, 8.504, 17.76], [0.498, 9.0, 19.37], [7.56, 0.229, 19.547], [1.617, 3.292, 15.948], [7.479, 3.413, 22.07], [3.976, 5.938, 21.879], [0.479, 5.929, 21.882], [2.336, 9.593, 20.312], [0.478, 3.403, 22.072], [3.975, 7.189, 23.466], [5.723, 0.648, 23.831], [2.225, 9.774, 22.356], [6.847, 3.615, 17.689], [0.476, 8.653, 22.063], [2.229, 5.896, 23.836], [5.728, 4.529, 22.36], [5.64, 4.53, 20.239], [3.923, 0.474, 19.797], [4.449, 5.638, 16.051], [5.726, 9.777, 22.362], [9.23, 4.527, 22.364], [7.494, 4.162, 19.516], [8.58, 5.505, 16.183], [9.4, 4.477, 20.267], [0.513, 5.599, 19.474], [5.72, 9.885, 20.091], [2.224, 3.085, 23.893], [0.141, 5.824, 17.527], [3.976, 3.412, 22.075], [9.335, 10.018, 20.252], [2.404, 4.832, 20.202], [3.957, 3.535, 19.525], [0.195, 8.703, 17.411], [9.225, 0.646, 23.83], [3.977, 8.66, 22.077], [0.475, 0.679, 21.878], [9.458, 7.759, 15.449], [3.117, 0.096, 18.016], [7.475, 5.939, 21.882], [8.494, 2.092, 19.593], [6.522, 5.213, 16.336], [9.226, 3.088, 23.89], [5.724, 5.898, 23.834], [5.225, 1.957, 19.603], [7.476, 1.942, 23.459], [1.994, 2.01, 17.476], [7.475, 8.66, 22.075], [2.225, 0.644, 23.828], [3.975, 1.938, 23.46], [3.408, 6.985, 14.958], [7.756, 8.979, 18.398], [7.017, 4.993, 14.386], [3.463, 7.233, 20.245], [4.748, 8.116, 14.177], [8.674, 6.217, 14.08], [0.597, 3.343, 18.535], [0.566, 8.6, 15.54], [6.701, 4.4, 11.754], [7.074, 0.848, 17.544], [2.915, 1.01, 15.806], [10.334, 4.296, 16.154], [6.442, 3.33, 13.479], [3.567, 3.308, 17.617], [0.361, 10.123, 14.888], [2.771, 5.278, 14.09], [8.964, 2.7, 16.47], [0.556, 0.675, 18.588], [5.736, 3.236, 15.633], [3.57, 3.762, 15.306], [1.429, 7.481, 14.35], [1.098, 5.322, 12.824], [5.01, 9.733, 16.525], [7.287, 2.159, 16.347], [7.344, 1.655, 14.666], [6.765, 7.263, 16.558]]}, "structure_after_r2SCAN": {"cell_angstrom": [10.5, 10.5, 29.0], "elements": "O O O O O O Si O O O O Si O Si O O O O O O Si Si O O O Si O O Si Si O O Si O O O Si Si O O O Si O Si O Si O O O O O Si Si Si O O Si Si O Si O Si O Si O O O Si O O O Si O Hf Hf O O Hf O Hf Hf O O Hf O O Hf O O O O O Hf Hf Hf O O O O O O Hf O Hf O O O Hf O Hf O Hf Hf Hf O O Hf O O O O O O Hf O O O O O O O O Hf O O O Hf Hf O O Hf Hf O O Sc O Sc O Mo O O O Sc Sc O O O O O O Sc O Sc O Mo O O", "tags": "01110010100100101010101110010100001011001011010001100111001001001101110112221122112222222111111122212222122211122111112121111222112112212122211111111111111111111111111", "positions_angstrom": [[5.513, 0.102, 5.419], [9.66, 0.644, 9.696], [10.169, 6.507, 12.182], [6.38, 6.682, 9.97], [1.048, 9.253, 6.183], [4.401, 6.578, 8.308], [4.312, 3.605, 9.538], [0.268, 1.223, 5.378], [5.866, 1.145, 12.351], [9.171, 1.807, 7.364], [7.974, 6.078, 5.25], [4.429, 1.948, 12.158], [6.774, 4.021, 6.228], [9.333, 6.546, 7.992], [8.247, 0.242, 11.843], [2.059, 8.61, 8.497], [9.842, 8.841, 10.904], [5.366, 3.629, 8.31], [9.526, 6.61, 9.592], [2.837, 3.448, 8.87], [5.239, 7.573, 9.222], [8.251, 4.642, 6.029], [4.513, 4.923, 10.468], [7.74, 7.642, 13.374], [4.65, 3.139, 13.244], [6.03, 10.327, 8.434], [4.247, 4.987, 6.266], [6.423, 0.259, 9.917], [10.263, 1.562, 8.517], [2.497, 8.387, 10.033], [8.074, 7.434, 7.437], [4.642, 2.486, 6.011], [9.298, 1.867, 5.744], [9.106, 3.44, 5.307], [0.369, 0.476, 12.096], [2.879, 0.58, 5.918], [6.69, 0.02, 11.487], [3.952, 10.29, 16.176], [4.71, 0.629, 7.893], [7.489, 8.835, 5.323], [3.108, 1.076, 12.521], [4.408, 0.924, 6.303], [1.49, 7.232, 10.637], [1.895, 0.611, 11.533], [7.22, 0.104, 7.38], [5.908, 5.52, 11.07], [5.75, 8.758, 8.196], [9.016, 5.047, 7.418], [2.831, 7.26, 6.362], [1.84, 1.675, 10.368], [2.265, 9.682, 10.932], [1.318, 0.357, 6.299], [1.547, 7.996, 7.089], [1.574, 3.2, 9.903], [10.74, 4.961, 14.119], [1.53, 4.19, 11.164], [7.268, 7.373, 6.004], [4.265, 6.544, 6.686], [6.176, 9.047, 11.816], [5.257, 3.793, 6.697], [1.049, 0.831, 7.836], [6.246, 7.834, 12.898], [5.643, 7.14, 6.043], [7.098, 10.354, 5.768], [4.482, 2.384, 10.609], [4.074, 8.098, 10.237], [0.276, 7.023, 7.372], [9.668, 10.428, 11.139], [5.554, 6.457, 12.35], [0.193, 3.04, 9.07], [8.124, 0.929, 5.106], [10.331, 7.312, 10.806], [10.35, 7.478, 19.241], [1.066, 2.132, 23.194], [1.067, 7.387, 23.192], [6.319, 3.285, 23.616], [3.092, 8.896, 15.888], [0.564, 2.191, 19.644], [9.82, 8.536, 23.617], [9.817, 9.972, 22.088], [9.373, 7.256, 17.355], [2.31, 7.432, 19.142], [2.811, 8.534, 23.618], [8.066, 7.388, 23.197], [8.066, 0.882, 21.608], [4.566, 0.882, 21.605], [2.816, 4.721, 22.095], [6.317, 8.536, 23.625], [9.817, 6.094, 23.566], [8.19, 6.021, 18.419], [3.123, 2.19, 19.552], [5.211, 7.802, 18.523], [6.488, 8.763, 17.408], [1.08, 9.131, 19.122], [8.15, 0.371, 19.275], [2.054, 3.401, 15.747], [8.07, 3.609, 21.801], [4.566, 6.134, 21.61], [1.07, 6.125, 21.613], [2.953, 9.712, 20.048], [1.068, 3.599, 21.803], [4.566, 7.385, 23.197], [6.314, 0.844, 23.562], [2.815, 9.97, 22.087], [7.357, 3.769, 17.451], [1.066, 8.849, 21.794], [2.819, 6.092, 23.567], [6.318, 4.725, 22.091], [6.2, 4.704, 19.981], [4.514, 0.646, 19.522], [4.9, 5.76, 15.844], [6.316, 9.973, 22.093], [9.82, 4.723, 22.094], [8.052, 4.305, 19.269], [9.021, 5.634, 16.012], [9.98, 4.617, 20.014], [1.086, 5.759, 19.207], [6.317, 10.086, 19.864], [2.814, 3.281, 23.623], [0.654, 5.986, 17.281], [4.567, 3.608, 21.806], [9.92, 10.181, 19.992], [2.963, 4.983, 19.95], [4.509, 3.701, 19.265], [0.733, 8.856, 17.186], [9.815, 0.842, 23.561], [4.567, 8.856, 21.808], [1.066, 0.875, 21.609], [9.865, 7.949, 15.26], [3.711, 0.25, 17.748], [8.065, 6.135, 21.613], [9.061, 2.238, 19.316], [6.966, 5.308, 16.076], [9.817, 3.284, 23.62], [6.315, 6.094, 23.565], [5.78, 2.141, 19.323], [8.067, 2.138, 23.19], [2.521, 2.138, 17.246], [8.066, 8.856, 21.806], [2.815, 0.84, 23.559], [4.565, 2.134, 23.191], [3.789, 7.096, 14.822], [8.336, 9.112, 18.122], [7.492, 4.978, 14.174], [4.048, 7.506, 19.963], [5.136, 8.188, 14.037], [9.078, 6.312, 13.947], [1.148, 3.505, 18.308], [0.986, 8.768, 15.31], [6.853, 4.31, 11.541], [7.515, 0.927, 17.313], [3.371, 1.156, 15.553], [10.772, 4.399, 15.983], [6.742, 3.334, 13.292], [4.064, 3.472, 17.372], [0.815, 10.317, 14.7], [3.126, 5.418, 13.947], [9.403, 2.779, 16.233], [1.133, 0.842, 18.365], [6.155, 3.311, 15.449], [3.954, 3.9, 15.104], [1.837, 7.67, 14.12], [1.454, 5.456, 12.664], [5.51, 9.911, 16.126], [7.723, 2.265, 16.112], [7.766, 1.754, 14.434], [7.233, 7.361, 16.361]]}, "run_times": ["melt and quench of 2 cells with the learned potential PET-MAD, 64 runs (167 atoms): 2,486 to 5,265 s each on 4 vCPUs (AMD EPYC, Intel Xeon).", "r²SCAN relaxation, 127 runs (167 atoms): 100 to 968 s each on 16 vCPUs (AMD EPYC, Intel Xeon).", "HSE06 single point, 4 runs (167 atoms): 435 to 449 s each on 16 vCPUs (AMD EPYC)."]}